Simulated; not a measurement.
{"formula": "Cu7P12S9Br7", "space_group": "P6_3mc", "property": "band gap", "method": {"name": "HSE06, without phonons or spin–orbit coupling, but for the values that name the coupling", "program": "dft", "known_error": "In our tests on 80 compounds of Cu or Ag, HSE06 missed the measured gap by 0.35 eV on average, and was usually too narrow."}, "notes": ["HSE06's band edges were sought on its k-mesh, at points where the ground state's bands lie at or near their edges, and where its own levels pointed to a narrower gap. So a place that symmetry doesn't fix is usually taken from those bands, and is only rough.", "Coordinates of k are in the reciprocal axes of the conventional cell."], "values": {"band_gap_eV": 2.53, "gap_type": "indirect", "valence_top_at": "Γ", "conduction_bottom_at": "H", "least_direct_gap_eV": 2.8, "least_direct_gap_at": "near k = (0.33, 0.22, 0)", "band_gap_with_spin_orbit_eV": 2.49}, "structure": {"cell": {"a": 16.816, "c": 6.516}, "sites": [["Cu", "2b", "1/3", "2/3", 0], ["Cu", "6c", 0.0812, 0.9188, 0.0294], ["Cu", "6c", 0.4527, 0.5473, 0.5194], ["P", "6c", 0.1507, 0.8493, 0.1373], ["P", "6c", 0.2607, 0.7393, 0.12], ["P", "12d", 0.1681, 0.4749, 0.3957], ["S", "6c", 0.2048, 0.7952, 0.9209], ["S", "12d", 0.072, 0.3394, 0.3216], ["Br", "2b", "1/3", "2/3", 0.6333], ["Br", "6c", 0.0779, 0.9221, 0.6524], ["Br", "6c", 0.468, 0.532, 0.887]], "relaxed_in": "r²SCAN", "starting_structure": "a calculated one from the Open Quantum Materials Database"}, "ground_state": {"method": "r²SCAN", "program": "dft", "energy_above_hull_meV_per_atom": 0, "band_gap_eV": 1.61, "magnetic_order": "none"}, "notes_on_the_results": {"notes": ["The gap with spin–orbit coupling is HSE06's, less the 0.04 eV that the coupling takes from the gap in r²SCAN on this structure."]}, "run_times": {"this_property": ["HSE06 single point with band energies (70 atoms, 3 k-points, bands at 6 k-points): 6.0 min on 32 vCPUs (Intel Xeon).", "r²SCAN+SOC single point with band energies (70 atoms, 16 k-points, with a search for the band edges over many further k-points): 15 min on 16 vCPUs (Intel Xeon).", "Together these used 7.3 vCPU-hours.", "Of these, the runs added for a study of the band edges with spin–orbit coupling (methods run: r²SCAN+SOC) used 4.1 vCPU-hours.", "A calculation may also rest on runs that weren't added for it."]}}